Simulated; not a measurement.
{"formula": "AlF3", "space_group": "R-3c", "property": "band gap under pressure", "method": {"name": "r²SCAN, from cells of slightly less and more volume with the shape and atoms relaxed, at 0 K", "program": "dft", "known_error": "In our tests of r²SCAN on nine mostly stiff crystals without moments, the gap's dE/d ln V was on average 1.0 eV from the measured one and its dE/dP 7 meV per GPa, though a soft crystal's error per GPa can be many times that."}, "notes": ["The remaining notes are on the crystal's structure and ground state.", "The gap of a halide in r²SCAN is typically 25 to 35% too narrow, by our tests."], "values": {"gap_slope_with_pressure_meV_per_GPa": 160, "gap_slope_with_log_volume_eV": -6.1, "least_direct_gap_slope_with_log_volume_eV": -6.1, "hydrostatic_bulk_modulus_GPa": 38.2}, "measured": ["Measured: bulk modulus 53.06 GPa (powder, 295 K, diamond-anvil X-ray diffraction)."], "structure": {"cell": {"a": 4.883, "c": 12.482}, "sites": [["Al", "6b", 0, 0, 0], ["F", "18e", 0.4134, 0, 0.25]], "relaxed_in": "r²SCAN", "starting_structure": "a measured one from the Crystallography Open Database"}, "ground_state": {"method": "r²SCAN", "program": "dft", "energy_above_hull_meV_per_atom": 0, "band_gap_eV": 9.08, "magnetic_order": "none"}, "notes_on_the_results": {"notes": ["With 2% less and more volume (steps of 0.02 in ln V), and the shape and atoms relaxed, the pressure changes by +0.81 and −0.72 GPa, which is a bulk modulus of 38.2 GPa. Each 1% of volume changes a by 0.49% and c by 0.02%.", "The r²SCAN gap changes by +123 meV when squeezed and by −121 meV when stretched, so dE/d ln V is −6.10 eV and dE/dP is 159.7 meV per GPa.", "The gap stays direct, so the least direct gap has nearly the same slope."]}, "run_times": {"this_property": ["r²SCAN relaxation in a fixed cell, 5 runs (8 atoms, 432 k-points): from 4 s (1 step) to 22 s (4 steps) on 4 vCPUs (AMD EPYC), summing to 63 s.", "r²SCAN single point with band energies, 3 runs (8 atoms, 5×5×5 k-mesh, bands at 32 k-points): 4 s each on 4 vCPUs (AMD EPYC), summing to 12 s.", "Together these used 5.0 vCPU-minutes."]}}